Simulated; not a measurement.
{"formula": "Ba4CaMg", "space_group": "P4/mmm", "property": "surface energy and work function", "of": {"face": "(1 0 1)", "termination": "Ba, with Ba at 0.16 Å and CaMg at 1.59 Å beneath it as cut"}, "method": {"name": "r²SCAN on a slab", "program": "dft", "known_error": "In our r²SCAN tests on four faces of Fe and Ni, work functions were 0.25 to 1.0 eV too low, and Fe's mean surface energy matched measurement; other magnets' are untested."}, "notes": ["The slab was started in the crystal's magnetic order, and no other was tried at the face.", "The surface stress is rough: in our test on one face of a metal, it went from 0.8 to 1.9 N/m with the mesh and the thickness.", "The cut breaks 11.7 Ba–Ba (4.21 to 4.65 Å), 5.2 Ba–Ca (4.19 Å) and 5.2 Ba–Mg (3.78 Å) bonds per nm², for the two new faces together.", "The slab is bare and stoichiometric. A learned potential (PET-OMat) chose its cut and starting positions, from which r²SCAN relaxed it. A reconstruction may have been missed, and no other thickness was tried."], "caution": "The crystal's structure or ground state is in some doubt; see the notes after the results.", "structure": {"cell": {"a": 4.433, "c": 16.691}, "sites": [["Ba", "2g", 0, 0, 0.3739], ["Ba", "2h", 0.5, 0.5, 0.1678], ["Ca", "1a", 0, 0, 0], ["Mg", "1d", 0.5, 0.5, 0.5]], "relaxed_in": "r²SCAN", "starting_structure": "a calculated one from the Alexandria database", "slab": {"atoms": 24, "thickness_A": 17.1, "surface_cell": {"a": 4.44, "b": 17.27, "gamma": 90.0}}}, "values": {"surface_energy_J_per_m2": 0.42, "work_function_eV": 2.39, "tensile_surface_stress_averaged_over_directions_N_per_m": 0.3, "outer_atoms_move_out_from_slab_middle_A": {"Ba": -0.08}}, "ground_state": {"method": "r²SCAN", "program": "dft", "energy_above_hull_meV_per_atom": 22, "magnetic_order": "antiferromagnetic"}, "notes_on_the_results": {"notes": ["Another cut of this face gives 0.4 J/m², as the mean of its two sides.", "Another cut of this face gives 0.39 J/m², as the mean of its two sides.", "The remaining notes are on the crystal's structure and ground state.", "DFT often gives a metal weak moments that the real one lacks, so this one's may not be real.", "In its magnetic order, a distortion shifts atoms by up to 0.02 Å, which is averaged out in the structure that is given."]}, "run_times": {"this_property": ["The learned potential PET-OMat, first guess at the structure, which DFT may not use (12 atoms): 10 s on 4 vCPUs (Intel Xeon).", "The learned potential PET-OMat, screening and relaxations of candidate slabs, 3 runs (at most 96 atoms): from 35 s (1 face) to 2.6 min (13 faces) on 16 vCPUs, summing to 3.9 min.", "r²SCAN relaxation in a fixed cell, 7 runs (spin-polarised, cell with vacuum): from 77 s (12 atoms, 45 k-points, 5 steps) to 27 min (36 atoms, 15 k-points, 5 steps) on 16 vCPUs, summing to 82 min.", "r²SCAN single point, 10 runs (spin-polarised): from 85 s (12 atoms, 91 k-points, cell with vacuum) to 19 min (36 atoms, 28 k-points, cell with vacuum) on 16 vCPUs, summing to 75 min.", "Together these used 43 vCPU-hours.", "These runs were for 7 cuts of its faces together."]}}